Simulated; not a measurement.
{"fragment": "IrF5", "formula": "IrF5", "face": "Ir(211)", "about": "Part of a network of reactions for the thermal atomic layer deposition of Ir on itself. The slab was cut from the crystal at rev-vdW-DF2's lattice (a = 3.859 Å), and is 8.5 Å thick, with its lowest 50% of atoms held. It has (111) terraces three atoms wide, between (100) steps. In rev-vdW-DF2's tests of this slab with Cl, CO and an adatom, a finer k-mesh than the energies' moved an energy of adsorption by up to 0.008 eV (0.4%), a wider cell (where the site was the same) by 0.009 eV (0.5%), and more held layers by 0.02 eV (1.2%), where the percentages are of those energies' mean size.", "method": "Plane-wave PAW DFT. rev-vdW-DF2 made the structures and vibrations, from starts that learned potentials proposed, and r²SCAN+rVV10, optB88-vdW and RPBE are single points on those structures. optB88-vdW is close kin to rev-vdW-DF2, so their agreement shows little, and RPBE has no dispersion, so it binds large fragments too weakly. A star marks what is adsorbed. Each fragment is alone in its cell on a clean face, where a film that grows is crowded and rough. Energies are electronic, with no zero-point energy unless they say so. The slab is Ir72, with its lowest 36 atoms held, in a cell of 1.09 nm² by 25 Å, with a dipole correction. Its k-mesh is 2×2 shifted for structures and 3×3 shifted for energies, which are extrapolated from a Gaussian smearing of 0.2 eV. Each energy had a search for lower electronic states. rev-vdW-DF2's also tested for a magnet, and the other methods have spin only where it found one. Free molecules and solids were relaxed in rev-vdW-DF2 too, in cells and meshes of their own, and each method has one cutoff for them and the slab. Atoms count as bonded within 1.22 times the sum of their covalent radii plus 0.1 Å, and hollows of different stacking aren't told apart. Wavenumbers are with the slab held still, so by the reduced mass the stretch of a bond to one of its atoms is too low, by up to about half where that atom is much the lighter.", "search": "The learned potential PET-MAD relaxed 112 starts, which were made by docking it at random sites. It then tried 96 changes to the lowest. Another learned potential relaxed 144 more starts. DFT relaxed 4 of the proposed structures.", "known_errors": ["Against 9 binding energies of H, O and small molecules on Ru, Rh and Ir, derived from measurements, the mean absolute error was 0.33 eV (29% of the mean size) in rev-vdW-DF2, 0.49 (43%) in r²SCAN+rVV10, 0.33 (29%) in optB88-vdW and 0.29 (25%) in RPBE. In rev-vdW-DF2, all of them were too strong. RPBE's error is mostly that of NH₃ and two alkanes, which it binds too weakly or not at all. In rev-vdW-DF2, 7 differences between them of over 0.2 eV (0.61 on average) were 25% off, and 100% had the right sign. So rev-vdW-DF2 missed our pass mark (0.2 eV and 25%, with differences under 50% off and 85% right in sign). Trends between faces are barely tested. No measured case had a halogen, a precursor or a large ligand, or was on Mo or a compound.", "In all 26 whole reactions that were checked against tabulated enthalpies (of metal halides, carbonyls and RuO₄), all four methods put the way from the gaseous precursor to the film too far uphill, by a mean 1.6 to 1.9 eV a molecule (47% to 57% of the mean size). Their spread doesn't show this error, and how it's shared among the steps is unknown.", "A random 75 early fragments were searched again, about three times as hard and from another seed. In rev-vdW-DF2 that found a state over 0.1 eV lower (3% of a mean formation energy) in 6 of them, by at most 0.8 eV. The larger ones among them had had about 50 to 65 starts on PET-MAD, where later ones have 112."], "first_starts_that_became_something_else_on_PET-MAD": {"IrF4* + F*": 11, "IrF3* + 2 F*": 1}, "adsorption_energy_eV": {"reaction": "IrF5(g) → IrF5*", "unpaired_electrons_in_the_gas": 2, "rev-vdW-DF2": -4.46, "r²SCAN+rVV10": -5.21, "optB88-vdW": -4.54, "RPBE": -2.9, "range": "2.31 eV, 54% of their mean size (0.75 eV without RPBE)", "signs": "agree"}, "formation_energy_eV": {"reaction": "Ir(solid) + 5 HF(g) → IrF5* + 2.5 H2(g)", "rev-vdW-DF2": 1.87, "r²SCAN+rVV10": 1.12, "optB88-vdW": 1.41, "RPBE": 3.22, "range": "2.10 eV, 110% of their mean size (0.75 eV without RPBE)", "signs": "agree"}, "desorption": {"about": "Whole, by detailed balance with an ideal gas, assuming that every collision sticks with no barrier, on 15 sites a nm². It may react sooner. The adsorbate's atoms vibrate harmonically on a rigid slab, with imaginary modes and those under 50 cm⁻¹ raised to that, which understates the entropy of what is loosely bound.", "°C": [200, 300, 400], "rev-vdW-DF2_zero_point_change_on_adsorbing_eV": 0.01, "free_energy_of_adsorption_at_10_Pa_eV": {"rev-vdW-DF2": [-2.96, -2.65, -2.35], "r²SCAN+rVV10": [-3.71, -3.41, -3.11], "optB88-vdW": [-3.03, -2.73, -2.43], "RPBE": [-1.4, -1.09, -0.79]}, "log10_rate_constant_per_s": {"rev-vdW-DF2": [-27.8, -19.7, -14.0], "r²SCAN+rVV10": [-35.8, -26.3, -19.7], "optB88-vdW": [-28.6, -20.4, -14.6], "RPBE": [-11.2, -6.0, -2.3], "range": [24.6, 20.3, 17.4], "range_without_RPBE": [8.0, 6.6, 5.7]}}, "in_rev-vdW-DF2": {"bonded": "Ir to 2 Ir; F to 1 Ir (×3)", "bonds_to_the_slab_Å": {"Ir1–Ir(s)": [2.61, 2.78], "F2–Ir(s)": [2.11], "F3–Ir(s)": [2.15], "F4–Ir(s)": [2.13]}, "own_bonds_Å": {"Ir1–F2": 2.07, "Ir1–F3": 2.04, "Ir1–F4": 1.98, "Ir1–F5": 1.99, "Ir1–F6": 1.93}, "bader_charge_e": -1.23, "bader_charges_e": {"Ir1": 1.54, "F2": -0.57, "F3": -0.55, "F4": -0.56, "F5": -0.57, "F6": -0.52}, "work_function_eV": {"clean": 5.53, "with_it": 6.59}, "d_band_centre_of_the_bonded_atoms_when_clean_eV": -2.08, "largest_move_of_a_slab_atom_Å": 0.08, "wavenumbers_cm-1": "47 69 86 124 129 148 150 196 228 246 288 352 362 389 464 472 489 568", "poses_and_their_eV_above_it_on_the_structures_mesh": [["Ir to 2 Ir; F to 1 Ir (×4)", 0.0], ["Ir to 2 Ir; F to 1 Ir (×3)", 0.0], ["Ir to 2 Ir; F to 1 Ir (×3)", 0.13]], "structure_Å": "Ir1 0.00 0.00 1.47; F2 -2.02 0.32 1.78; F3 -0.31 -1.93 2.04; F4 0.24 1.96 1.27; F5 1.98 -0.13 1.36; F6 0.17 0.39 3.35; Ir(s) 0.41 -0.08 -1.28; Ir(s) -1.01 -1.91 0.00; Ir(s) -3.16 -0.13 0.06; Ir(s) 0.78 2.52 -0.71"}, "run_times": ["a search for a fragment's poses with the learned potential PET-MAD (78 atoms): 524 s on 16 vCPUs (Intel Xeon).", "relaxations with a learned potential, and not DFT (78 atoms): 26 s on one shared H100.", "rev-vdW-DF2 relaxation of a slab, 5 runs (72 to 78 atoms): 37 to 414 s each on 16 vCPUs (AMD EPYC, Intel Xeon).", "rev-vdW-DF2 single point on a slab, with a search for lower electronic states, 4 runs (72 to 78 atoms): 23 to 939 s each on 16 vCPUs (AMD EPYC, Intel Xeon).", "r²SCAN+rVV10 single point on a slab, with a search for lower electronic states, 2 runs (72 to 78 atoms): 120 to 218 s each on 16 vCPUs (AMD EPYC).", "optB88-vdW single point on a slab, with a search for lower electronic states, 2 runs (72 to 78 atoms): 48 to 85 s each on 16 vCPUs (AMD EPYC, Intel Xeon).", "RPBE single point on a slab, with a search for lower electronic states, 2 runs (72 to 78 atoms): 37 to 65 s each on 16 vCPUs (AMD EPYC).", "rev-vdW-DF2 force constants of an adsorbate by finite differences in the DFT code (78 atoms): 660 s on 16 vCPUs (AMD EPYC)."]}